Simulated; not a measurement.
{"formula": "YSc3Se6", "space_group": "P2_1/m", "property": "point defect", "of": {"defect": "Se vacancy", "site": ["Se", "2e", 0.4534, 0.25, 0.113]}, "method": {"name": "DD-RSH-CAM supercell at one k-point, with the atoms held where r²SCAN left them after a search in PBEsol, and corrected for its size", "program": "VASP 6.6.1, with our DFT code for the band gap and the permittivities, and pydefect 0.10.1 for the correction", "known_error": "Seven anion vacancies' levels were 0.2 eV from measured ones on average."}, "notes": ["A shallow level's depth isn't the hybrid's own, since the model takes its mass and permittivity from the study in r²SCAN."], "caution": "Some of these results are doubtful; see the notes after them.", "values": {"host_band_gap_eV": 1.32, "stable_charges": [2, 1, 0], "further_charges_may_be_stable": true, "transition_levels": [{"charges": "+2/+1", "above_valence_band_eV": 1.21, "below_conduction_band_eV": 0.11, "kind": "shallow donor"}, {"charges": "+1/0", "above_valence_band_eV": 1.29, "below_conduction_band_eV": 0.03, "kind": "shallow donor"}]}, "structure": {"cell": {"a": 11.561, "b": 3.909, "c": 11.381, "beta": 112.37}, "sites": [["Y", "2e", 0.0491, 0.25, 0.2056], ["Sc", "2e", 0.1662, 0.25, 0.5957], ["Sc", "2e", 0.437, 0.25, 0.338], ["Sc", "2e", 0.7058, 0.25, 0.9802], ["Se", "2e", 0.1064, 0.25, 0.9684], ["Se", "2e", 0.3923, 0.25, 0.5616], ["Se", "2e", 0.4534, 0.25, 0.113], ["Se", "2e", 0.7418, 0.25, 0.757], ["Se", "2e", 0.7911, 0.25, 0.2385], ["Se", "2e", 0.9264, 0.25, 0.5878]], "relaxed_in": "r²SCAN", "starting_structure": "a calculated one from the Alexandria database"}, "ground_state": {"method": "r²SCAN", "program": "our DFT code", "energy_above_hull_meV_per_atom": 38, "magnetic_order": "none"}, "notes_on_the_results": {"notes": ["Charges from +2 to 0 were calculated, in a supercell of 60 atoms whose images lie 11.4 Å apart. There, at one mean-value k-point, away from Γ, VASP relaxed eight defect structures with PBEsol, and then, with r²SCAN, the best at each charge that the defect held. A relaxation stops, often at its first step in the second functional, once it is predicted to gain under 4 meV more in the first or 8 meV in the second, and that gain is counted. One that runs out of steps may have up to 50 meV left. The size correction (after Kumagai and Oba) uses a static permittivity of 18 to 22 by axis. Of three sites it is on the one that is lowest at a charge of +2, by 0.35 and 0.86 eV in PBEsol. Its other charges were started only there, and on another site its levels may differ. Of the six sites that Se has, only three were calculated.", "VASP then ran DD-RSH-CAM on two of the defect's structures and on the perfect cell, with the atoms held. Those are the states that were stable in r²SCAN or might become so, and the hybrid hasn't tested any other charge. The valence-band top is the perfect cell's highest level, moved by r²SCAN's step from its k-point to the true top, and the gap of 1.3 eV is DD-RSH-CAM's by our DFT code. DD-RSH-CAM's share of exact exchange falls from 100% at short range to 12% at long range, which is the inverse of the crystal's electronic permittivity, and is half way between at 0.4 Å.", "As the Fermi level rises through the gap, the defect's charge goes from +2 to +1, then 0. (+2/+1) is shallow: no deeper state of its electron was found, and a hydrogen-like model with a calculated band mass of 0.8 free-electron masses binds it by roughly 0.11 eV. (+1/0) is shallow: no deeper state of its electron was found, and a hydrogen-like model with a calculated band mass of 0.8 free-electron masses binds it by roughly 0.028 eV. No negative state was found to be stable in the gap.", "Counting from the valence-band top, the study from r²SCAN's energies, in HSE06's gap of 1.2 eV, has (+2/+1) shallow, about 0.11 eV from the conduction-band bottom by a hydrogen-like model; (+1/0) shallow, about 0.028 eV from the conduction-band bottom by a hydrogen-like model.", "At a charge of +2, its 3 nearest Sc (at first 2.62 Å away) move about 0.3 Å outwards.", "In DD-RSH-CAM some of the charge is in a band at a charge of +1, so that state is left out.", "No run was made at a negative charge, since the search stops where PBEsol shows no level of the defect's own for more electrons, so such a state isn't ruled out.", "These further numbers aren't settled. A state at a charge of +1 isn't counted, since some of the charge is in a band. If it is counted, then by DD-RSH-CAM's own states, at +2 and +1, (+2/+1) lies 0.10 eV below the conduction-band bottom. The energy of so spread an electron depends on the cell. At its one k-point, the perfect crystal's lowest empty level lies 0.35 eV above the conduction-band bottom, and the electron gains up to 0.19 eV by exchange with itself.", "The remaining notes are on the crystal's structure and ground state.", "At its size, the gap in r²SCAN is typically 20 to 40% too narrow, by our tests, and can be under half the real one."]}, "run_times": {"this_property": ["Our DFT code, r²SCAN DFPT permittivity and Born charges with their ground state (20 atoms, 90 k-points, further k-points of its own for the field's response): 3.4 min on 16 vCPUs (Intel Xeon).", "Our DFT code, RPA@r²SCAN dielectric matrix at one q-point with its ground state (20 atoms, 2 k-points, 1,984 empty bands, 150 eV screening cutoff): 2.4 min on 16 vCPUs (Intel Xeon).", "Our DFT code, DD-RSH-CAM single point (20 atoms, 48 k-points): 5.4 min on 32 vCPUs (Intel Xeon).", "Our DFT code, r²SCAN single point (20 atoms, 24 k-points): 44 s on 4 vCPUs (Intel Xeon).", "Our DFT code, HSE06 single point (20 atoms, 48 k-points): 3.9 min on 32 vCPUs (Intel Xeon).", "Our DFT code, r²SCAN single point with band energies (20 atoms, 48 k-points, bands at 4 k-points): 11 s on 16 vCPUs (AMD EPYC).", "Our DFT code, r²SCAN DFPT Γ-point phonons, permittivity and Born charges with their ground state (20 atoms, 90 k-points, further k-points of its own for the field's response): 5.5 min on 16 vCPUs (AMD EPYC).", "pydefect, finite-size charge corrections, 8 runs: 2 s each on 4 vCPUs, summing to 16 s.", "Its runs, timed or not, include those on the perfect crystal, and the semilocal search for the defect's structures."]}}